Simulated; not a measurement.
{"formula": "BaSn2Cl6", "space_group": "C2/m", "property": "one free layer's structure and bands, and the energy to peel it off the crystal", "method": {"name": "r²SCAN+rVV10, with HSE06 for the gap that is marked so", "program": "dft", "known_error": "In our tests its exfoliation energies lay within the wide scatter of measurements for three crystals and 35% under the one measurement for a fourth, the gaps of 11 monolayers were on average a fifth narrower than tunnelling spectra give on a substrate (which itself narrows them), and the ionisation energies of three dichalcogenides were within 0.15 eV of the usual values on a substrate, so that with the narrow gaps their affinities came out 0.4 to 0.6 eV too large, while wide-gap BN's ionisation energy was 1.5 eV too small. Those tests were all without HSE06."}, "notes": ["Here k is in the reciprocal vectors of the layer's cell.", "The layer's other figures leave out spin–orbit coupling.", "The layer was relaxed with about 14 Å of vacuum between its images, keeping its symmetry, and wasn't tested for distortions or unstable vibrations. Its cell is converged to about 0.3% by its stress, with any steps made between relaxations in fixed cells.", "The space group and the ground state are the bulk crystal's, as are the sizes of the errors in the later notes, though their warnings about the method hold for the layer too.", "The remaining notes are on the crystal's structure and ground state.", "The gap of a halide in r²SCAN+rVV10 is typically 25 to 35% too narrow, by our tests."], "caution": "Some of these results are doubtful; see the notes after them.", "structure": {"free_layer": {"layer_group_in_its_standard_setting": "c2/m11", "cell": {"a": 5.432, "b": 6.237, "gamma": 115.81}, "columns": ["element", "x", "y", "height_Å"], "atoms": [["Ba", 0.0, 0.0, 0.0], ["Sn", 0.6674, 0.3349, -3.051], ["Sn", 0.3326, 0.6651, 3.051], ["Cl", 0.8885, 0.777, -2.876], ["Cl", 0.1863, 0.3726, -2.513], ["Cl", 0.6456, 0.2913, -0.505], ["Cl", 0.3544, 0.7087, 0.505], ["Cl", 0.8137, 0.6274, 2.513], ["Cl", 0.1115, 0.223, 2.876]], "relaxed_in": "r²SCAN+rVV10"}, "bulk_crystal": {"cell": {"a": 11.079, "b": 5.437, "c": 9.778, "beta": 114.28}, "sites": [["Ba", "2a", 0, 0, 0], ["Sn", "4i", 0.2201, 0, 0.6545], ["Cl", "4i", 0.0012, 0, 0.6789], ["Cl", "4i", 0.2889, 0, 0.293], ["Cl", "4i", 0.3329, 0, 0.9476]], "relaxed_in": "r²SCAN+rVV10", "starting_structure": "a calculated one from the Alexandria database"}}, "values": {"exfoliation_energy_meV_per_Å2": 17.7, "exfoliation_energy_meV_per_atom": 59, "exfoliation_energy_from_a_better_stacking_meV_per_Å2": 18.0, "layer_band_gap_eV": 4.08, "layer_gap_is_direct": null, "layer_least_direct_gap_eV": 4.09, "layer_least_direct_gap_at": "a point near k = (0.43, −0.22)", "layer_band_gap_hse06_eV": 4.59, "layer_band_gap_with_spin_orbit_eV": 3.93, "layer_ionisation_energy_eV": 6.32, "layer_electron_affinity_eV": 2.25, "layer_magnetic_order": "none", "layer_thickness_between_outermost_nuclei_Å": 6.1, "layer_strain_when_freed_percent": {"least": -0.1, "greatest": 1.4}, "layer_spacing_in_the_crystal_Å": 8.91, "shortest_contact_between_layers_Å": 3.17}, "ground_state": {"method": "r²SCAN+rVV10", "program": "dft", "energy_above_hull_meV_per_atom": 49, "magnetic_order": "none"}, "notes_on_the_results": {"notes": ["By an estimate from runs of rigid layers, the crystal would gain 0.3 meV/Å² by sliding its layers to another stacking.", "The layer's gap comes out indirect, with its valence top at a point near k = (0.37, −0.18) and its conduction bottom at a point near k = (0.45, −0.23), but by under 0.1 eV, too little for the method to settle.", "In HSE06, by the DFT code, at the same positions and without spin–orbit coupling, the layer's gap is 4.59 eV, direct or nearly so. The crystal's gap in HSE06 is 3.98 eV.", "In the DFT code's r²SCAN+rVV10, the layer's gap is 3.93 eV with spin–orbit coupling and 4.08 eV without.", "The shortest contact between the crystal's layers is Sn–Cl, which may be partly a chemical bond, unlike those in the van der Waals crystals of our tests.", "The remaining notes are on the crystal's structure and ground state.", "The crystal's relaxation moved far from the starting structure."]}, "run_times": {"this_property": ["r²SCAN+rVV10 single point, 54 runs (9 atoms): from 8 s to 25 s (both of those: 75 k-points) on 4 vCPUs, summing to 13 min.", "r²SCAN+rVV10 relaxation in a fixed cell, 4 runs (9 atoms, 25 k-points, cell with vacuum): from 6 s to 12 s (both of those: 5 steps) on 16 vCPUs, summing to 33 s.", "r²SCAN+rVV10 single point with band energies, 4 runs (9 atoms, 25 k-points, cell with vacuum): from 5 s (bands at 19 k-points) to 12 s (bands at 44 k-points) on 16 vCPUs, summing to 33 s.", "r²SCAN+rVV10 single point with band energies, 2 runs (9 atoms, 25 k-points, bands at 15 k-points, cell with vacuum): 12 to 18 s each on 4 vCPUs.", "HSE06 single point with band energies, 2 runs (9 atoms): 10 s (12 k-points, bands at 4 k-points, cell with vacuum) and 10 s (24 k-points, bands at 5 k-points) on 16 vCPUs (AMD EPYC).", "r²SCAN+rVV10+SOC single point with band energies, 2 runs (9 atoms, 12 k-points, cell with vacuum): 10 s (with a search for the band edges over many further k-points) and 12 s (bands at 12 k-points) on 16 vCPUs.", "Together these used 83 vCPU-minutes."]}}